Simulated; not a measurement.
{"formula": "Ca2Pt4Ge3As", "space_group": "P-4m2", "property": "orbital make-up of the electronic states", "method": {"name": "r²SCAN, with Löwdin's projections of the states", "program": "our DFT code", "known_error": "In our tests on 61 crystals, our DFT code and VASP agreed within 0.05 eV on a centre and 1 point on a share nine times in ten, but another choice of orbitals often changes a share by 10 to 60% of itself, and typically moves a centre by 0.1 eV, or by 0.3 for an early metal's d and 0.7 for a metal's p."}, "notes": ["Our DFT code projects the states on free atoms' orbitals, made orthogonal by Löwdin's method, and our own script averages over energy, so counts and shares are approximate.", "A shell's centre is the mean energy of the middle 80% of its filled states, over all its element's atoms, and its marks are the means around their 10% and 90% points. Its count includes its share of the bonds, so a formally empty shell has one too.", "Energies are from the Fermi level, and states are counted down to −12 eV, or −17 for Ge 4s, Ge 4p, As 4s and As 4p. A shell may have gaps between its marks, so its centre is a mean and needn't be a level. Weight in a distant band can pull a mark far out, and the centre too.", "Densities of states are of both spins, and are converged to about 5%, except beside narrow peaks and in dips. Those at the Fermi level are averaged over about 0.1 eV, so beside a steep edge they take in its tail.", "The rest of the states lies in shells that aren't named, such as most elements' outer s, or in no orbital, as between the atoms. Most metals' empty p shells aren't projected on, so their neighbours' counts and shares take in part of that weight.", "The empty d shell of Ca is projected on for the shares, and not for the counts.", "The d shell of Ca is wide enough to take in part of the neighbours' states, so its weight at the Fermi level can be too high.", "These states are calculated without spin–orbit coupling, which would split Pt 5d."], "values": {"filled_shells": {"Pt 5d": {"electrons_per_atom": 9.0, "centre_eV": -3.93, "lower_mark_eV": -5.8, "upper_mark_eV": -1.9}, "Ge 4s": {"electrons_per_atom": 1.6, "centre_eV": -9.22, "lower_mark_eV": -10.9, "upper_mark_eV": -2.3}, "Ge 4p": {"electrons_per_atom": 3.0, "centre_eV": -3.98, "lower_mark_eV": -6.5, "upper_mark_eV": -0.6}, "As 4s": {"electrons_per_atom": 1.7, "centre_eV": -11.78, "lower_mark_eV": -13.3, "upper_mark_eV": -3.8}, "As 4p": {"electrons_per_atom": 3.7, "centre_eV": -4.42, "lower_mark_eV": -7.5, "upper_mark_eV": -0.9}}, "states_at_the_fermi_level_per_eV_per_atom": 0.41, "mean_states_per_eV_per_atom_in_ranges_from_the_fermi_level": {"−1.5 to 0 eV": 0.43, "−0.3 to 0 eV": 0.4, "0 to 0.3 eV": 0.42, "0 to 1.5 eV": 0.36}, "shares_at_the_fermi_level_percent": {"Ge 4p": 34, "Pt 5d": 30, "Ca 3d": 15, "As 4p": 6, "Ge 4s": 5, "As 4s": 1, "the rest": 10}, "states_at_the_fermi_level_per_eV_per_atom_of_its_element": {"Ca 3d": 0.31, "Pt 5d": 0.31, "Ge 4s": 0.064, "Ge 4p": 0.46, "As 4s": 0.042, "As 4p": 0.24}}, "structure": {"cell": {"a": 4.396, "c": 9.845}, "sites": [["Ca", "2g", 0, 0.5, 0.2532], ["Pt", "1a", 0, 0, 0], ["Pt", "1b", 0.5, 0.5, 0], ["Pt", "2g", 0, 0.5, 0.6255], ["Ge", "1c", 0.5, 0.5, 0.5], ["Ge", "2g", 0, 0.5, 0.8749], ["As", "1d", 0, 0, 0.5]], "relaxed_in": "r²SCAN", "starting_structure": "a calculated one from the Alexandria database"}, "ground_state": {"method": "r²SCAN", "program": "our DFT code", "energy_above_hull_meV_per_atom": 51, "magnetic_order": "none"}, "notes_on_the_results": {"notes": ["Within 1.5 eV of the Fermi level the density of states, per eV and atom and averaged over about 0.1 eV, is highest (0.63) at −0.65 eV. Within 1.5 eV of the Fermi level it is lowest (0.23) at +1.35 eV."]}, "run_times": {"this_property": ["Our DFT code, r²SCAN single point with density of states, 2 runs (10 atoms, 256 k-points, 1,575-point k-mesh for the density of states): 30 to 32 s each on 16 vCPUs (AMD EPYC).", "Of these, the runs added for the analysis of the shells (methods run: r²SCAN) used 8.0 vCPU-minutes.", "Of these, the runs added for the analysis of the Fermi level (methods run: r²SCAN) used 8.5 vCPU-minutes.", "A calculation may also rest on runs that weren't added for it."]}}